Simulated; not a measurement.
{"formula": "SrScSi4N7", "space_group": "P6_3mc", "property": "second-order optical susceptibility", "method": {"name": "r²SCAN perturbation theory to third order, for the electrons at low frequency with the ions held", "program": "The DFT code, with our own scripts for the figures over directions", "known_error": "In our tests on 17 crystals with gaps over 1.5 eV in r²SCAN, a main entry was typically 15% from the one measured with infrared light and at worst 3 times it, in NaNO₂, and small entries were far rougher."}, "notes": ["The response has local fields but no excitons, and keeps r²SCAN's own gap, which is about 3.6 eV on its k-mesh, though a mesh can miss the band edges.", "d is half of χ⁽²⁾, in Voigt's notation with x along a and z along c. Symmetry, and Kleinman's at low frequency, gives the entries that aren't listed, and all change sign in the inverted crystal.", "A powder's d is Kurtz and Perry's root mean square over orientations, which ignores phase matching. The largest d is a size, without its sign.", "Miller's ratio is the powder's d over the cube of the mean linear susceptibility.", "The remaining notes are on the crystal's structure and ground state.", "The gap in r²SCAN is typically 20 to 30% too narrow, by our tests."], "values": {"powder_d_pm_per_V": 2.43, "largest_d_with_pump_and_harmonic_polarised_alike_pm_per_V": 4.18, "light_polarised_for_that_d": "along c", "d_pm_per_V": {"d33": -4.18, "d31": 2.31}, "refractive_indices_for_light_polarised": {"across c": 2.215, "along c": 2.217}, "miller_ratio_pm_per_V": 0.041}, "structure": {"cell": {"a": 5.898, "c": 9.603}, "sites": [["Sr", "2b", "1/3", "2/3", 0], ["Sc", "2b", "1/3", "2/3", 0.3727], ["Si", "2a", 0, 0, 0.4463], ["Si", "6c", 0.1737, 0.8263, 0.6826], ["N", "2a", 0, 0, 0.2546], ["N", "6c", 0.1572, 0.8428, 0.5051], ["N", "6c", 0.4921, 0.5079, 0.7393]], "relaxed_in": "r²SCAN", "starting_structure": "a calculated one from the Materials Cloud three-dimensional crystals database, as copied in the data set Massive Atomic Diversity"}, "ground_state": {"method": "r²SCAN", "program": "dft", "energy_above_hull_meV_per_atom": 0, "magnetic_order": "none"}, "run_times": {"this_property": ["r²SCAN DFPT Raman tensors and χ⁽²⁾ with their ground state (26 atoms, 18 k-points, 48-point k-mesh for the density and further k-points of its own for the field's response): 2.0 min on 16 vCPUs (AMD EPYC)."]}}